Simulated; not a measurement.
{"material": "amorphous SiO₂/largely crystalline HfO₂ with an oxide layer of 75% Ca and 25% Ti", "family": "dipole layers between amorphous silica and largely crystalline hafnia", "design": {"dopant": "Ti", "codopant": "Ca", "share": 75}, "added_cations_1e14_per_cm2": {"Ca": 5.44, "Ti": 1.81}, "method": "Learned potentials made this structure. NEP89 quenched the two films, and PET-MAD relaxed them, and then, with every mass set to 25 u, melted the middle of the stack at 5000 K, held it at 3200 K for 4.5 ps, cooled it to 1400 K in 9 ps and then to 100 K, and relaxed it. r²SCAN at 500 eV (PAW, Γ point, dipole correction) then relaxed it for up to 12 steps, towards 0.12 eV/Å. Atoms tagged 0 stayed where the potentials put them, and those tagged 2 moved as one body. The undoped stacks' and crystalline oxides' values were calculated beforehand in the DFT code, with the same PAW files. A threshold shift is the vacuum step of a blank, which is the same stack with a layer of HfO₂, less this stack's.", "check_against_measurements": "This method missed its check: for six elements, differences between mean shifts were 0.32 V off, where 0.25 was allowed and predicting no change gives 0.44. That supports a large change's direction, and not its size. The other quantities are unchecked. No measured shift was compared for Ca. Measured with Ti alone, in other stacks: about +0.25 V for 1 nm of its oxide (Maeng et al., Applied Physics Letters 96, 082905, 2010).", "limits": "There is no silicon channel, gate metal or fixed charge, and the layer was put at the interface by hand. The potentials have no explicit long-range electrostatics. PET-MAD's energies favour large dipoles more than r²SCAN's do, so it probably exaggerates differences between layers. The slab's free faces can set its gap. The melt's height is fixed by an assumed volume for each oxide, which the added thickness mostly repeats.", "note": "This is one small glass. Its step scatters from glass to glass by 0.6 to 1.2 V, depending on the layer, so only the mean of many is a prediction. A state's shares are as the DFT code divides it among the atoms, and another division would give other shares.", "zero_of_the_shifts": "The blank only adds HfO₂ to HfO₂, which should shift nothing, yet its vacuum step lies 0.26 ± 0.05 V from that of the stack with no layer, for an unknown cause. So the zero of these shifts is unsure by about that much, and those from the blank were mostly more negative than the measured ones.", "threshold_shift_of_all_cells_V": {"mean": -0.563, "standard_error": 0.072, "cells": 128, "mean_from_the_stack_with_no_layer": -0.298}, "r2SCAN": {"vacuum_step_hafnia_less_silica_eV": -0.39, "slab_gap_eV": 2.953, "highest_filled_state_shares": {"Si": 0.0, "O": 0.95, "Hf": 0.05, "Ca": 0.0, "Ti": 0.0}, "lowest_empty_state_shares": {"Si": 0.02, "O": 0.21, "Hf": 0.0, "Ca": 0.01, "Ti": 0.75}, "threshold_shift_V": -1.09, "largest_force_left_eV_per_angstrom": 0.217, "dopants": {"Ca": {"effective_coordination_number": 4.34, "oxygen_bond_angstrom": 2.318, "share_of_its_oxygens_on_Si": 0.58, "share_of_its_oxygens_on_Hf": 0.46}, "Ti": {"effective_coordination_number": 4.38, "oxygen_bond_angstrom": 1.875, "share_of_its_oxygens_on_Si": 0.67, "share_of_its_oxygens_on_Hf": 0.11}}, "Si_O_Si_bridges": 38, "oxygens_on_one_Si": 19, "O_O_bonds": 0}, "structure_from_the_learned_potentials": {"cell_angstrom": [10.5, 10.5, 29.0], "elements": "Si O Si O O O O O O Si O O Si O O O Si O O O Si O O O Si O O O O O Si O Si Si Si Si Si Si O O O O O Si Si O O O Si O O Si O Si Si O O Si O Si O O O O Si O O O O O Si O O Hf O O O O O O O O Hf Hf O Hf O O Hf O O O O O O O O O Hf Hf Hf Hf Hf Hf Hf O Hf O O O O O Hf Hf Hf Hf O O O Hf O O O Hf O O O Hf O O O O O Hf Hf O O O O Hf O Hf O O O Ca Ca O O O O Ca Ca Ca Ca O O O Ti Ti O O", "tags": "001010011000010001111111000001010000111000110110110101100110010001101110211221221112112121212112221212111221111211212211222211222212122112121221111111111111111111", "positions_angstrom": [[4.132, 8.754, 6.056], [2.688, 8.373, 5.354], [1.748, 9.898, 13.489], [7.721, 10.191, 6.417], [7.195, 2.711, 13.932], [3.812, 10.216, 6.664], [1.936, 1.716, 6.174], [4.031, 2.794, 10.391], [5.845, 0.892, 12.55], [5.612, 3.394, 6.768], [0.353, 2.418, 8.264], [10.269, 0.332, 6.77], [8.254, 7.881, 8.591], [9.501, 2.849, 10.459], [8.756, 3.938, 8.026], [3.432, 5.638, 8.474], [9.342, 2.672, 8.858], [1.71, 1.604, 10.691], [1.412, 0.967, 13.225], [6.367, 3.92, 10.93], [5.819, 1.809, 13.912], [6.563, 7.003, 11.928], [9.58, 3.566, 14.704], [3.417, 8.125, 9.799], [0.407, 1.832, 6.726], [3.043, 1.366, 8.444], [9.001, 9.326, 8.574], [4.945, 4.82, 6.344], [0.233, 7.231, 5.676], [9.305, 1.722, 12.918], [9.237, 6.753, 6.114], [2.067, 9.228, 11.92], [8.638, 3.799, 6.4], [2.546, 6.866, 9.099], [3.883, 5.871, 6.919], [1.753, 7.31, 6.201], [3.458, 8.99, 11.136], [6.833, 7.119, 15.218], [4.049, 0.091, 10.684], [9.83, 2.774, 5.899], [2.514, 5.866, 6.024], [5.71, 3.415, 8.372], [3.021, 9.692, 14.468], [3.739, 3.07, 15.43], [7.04, 8.724, 6.198], [5.757, 0.799, 15.173], [2.475, 3.975, 15.012], [8.46, 1.379, 8.38], [5.65, 2.985, 9.914], [8.646, 1.078, 15.468], [4.424, 7.41, 6.944], [5.114, 7.088, 12.686], [5.634, 8.903, 5.394], [7.511, 8.179, 11.349], [8.747, 2.22, 14.396], [9.16, 6.843, 7.737], [8.917, 5.226, 5.686], [3.124, 1.484, 10.022], [8.136, 7.358, 10.079], [3.354, 1.25, 6.875], [6.888, 8.104, 7.72], [1.633, 6.324, 10.307], [7.098, 3.296, 6.103], [4.581, 2.198, 6.364], [8.854, 0.055, 7.53], [0.318, 6.069, 14.044], [5.557, 7.255, 14.217], [1.863, 7.658, 7.821], [6.616, 9.468, 10.8], [8.716, 8.672, 12.24], [5.793, 0.306, 11.064], [8.114, 7.74, 5.451], [9.117, 1.462, 23.592], [6.164, 4.773, 17.466], [7.852, 5.037, 20.017], [6.308, 1.46, 23.642], [9.118, 4.964, 23.589], [8.163, 8.371, 19.902], [1.378, 3.211, 21.83], [3.873, 8.46, 23.593], [4.562, 8.586, 12.206], [0.488, 5.147, 16.462], [4.116, 10.351, 16.013], [10.412, 10.209, 23.218], [10.244, 4.595, 19.184], [3.822, 3.087, 19.521], [3.868, 1.467, 23.588], [5.026, 4.681, 19.204], [7.746, 1.462, 22.119], [2.687, 1.321, 19.989], [3.909, 6.71, 21.633], [2.918, 9.976, 17.667], [9.124, 8.463, 23.592], [6.826, 5.621, 15.788], [4.815, 3.676, 16.475], [3.865, 4.964, 23.593], [6.307, 4.96, 23.643], [3.903, 3.218, 21.633], [9.864, 6.795, 16.016], [5.162, 6.711, 23.218], [6.776, 8.52, 18.16], [2.497, 4.962, 22.117], [8.779, 3.202, 19.442], [9.146, 6.519, 19.517], [4.246, 6.709, 19.49], [6.628, 3.211, 21.829], [10.415, 6.711, 23.214], [0.438, 9.078, 13.838], [5.392, 10.034, 17.625], [7.847, 1.454, 20.06], [9.946, 1.753, 18.708], [9.154, 3.21, 21.635], [1.504, 5.122, 18.367], [1.608, 8.406, 18.221], [7.745, 4.962, 22.118], [4.17, 10.273, 19.426], [9.157, 10.21, 21.634], [1.059, 4.962, 23.64], [5.832, 6.692, 18.128], [9.197, 10.456, 19.468], [1.058, 1.46, 23.646], [6.314, 8.463, 23.644], [6.632, 10.21, 21.826], [5.158, 3.212, 23.216], [6.627, 8.425, 16.126], [5.332, 8.572, 19.685], [6.633, 6.712, 21.832], [5.165, 10.21, 23.217], [1.381, 10.212, 21.83], [3.908, 10.208, 21.636], [0.534, 6.932, 19.057], [9.158, 6.713, 21.632], [8.596, 6.905, 17.609], [2.5, 8.462, 22.119], [2.494, 1.462, 22.119], [3.236, 1.621, 16.039], [2.679, 5.065, 20.052], [1.384, 6.713, 21.824], [2.908, 6.677, 17.947], [10.408, 3.21, 23.219], [0.482, 9.838, 18.942], [7.75, 8.462, 22.12], [1.065, 8.46, 23.642], [2.823, 8.467, 19.946], [2.401, 3.353, 18.096], [8.168, 3.859, 11.987], [2.759, 4.624, 11.424], [4.523, 2.766, 13.984], [0.536, 8.207, 16.491], [6.149, 1.413, 9.972], [4.043, 5.997, 12.357], [8.846, 9.599, 14.351], [1.452, 1.308, 17.966], [0.264, 7.567, 12.173], [6.935, 1.287, 17.251], [7.568, 3.417, 17.828], [5.064, 1.608, 19.072], [0.936, 3.666, 12.644], [0.729, 4.461, 14.653], [0.476, 2.067, 12.069], [8.391, 7.34, 14.686], [8.122, 10.038, 17.901]]}, "structure_after_r2SCAN": {"cell_angstrom": [10.5, 10.5, 29.0], "elements": "Si O Si O O O O O O Si O O Si O O O Si O O O Si O O O Si O O O O O Si O Si Si Si Si Si Si O O O O O Si Si O O O Si O O Si O Si Si O O Si O Si O O O O Si O O O O O Si O O Hf O O O O O O O O Hf Hf O Hf O O Hf O O O O O O O O O Hf Hf Hf Hf Hf Hf Hf O Hf O O O O O Hf Hf Hf Hf O O O Hf O O O Hf O O O Hf O O O O O Hf Hf O O O O Hf O Hf O O O Ca Ca O O O O Ca Ca Ca Ca O O O Ti Ti O O", "tags": "001010011000010001111111000001010000111000110110110101100110010001101110211221221112112121212112221212111221111211212211222211222212122112121221111111111111111111", "positions_angstrom": [[4.132, 8.754, 6.056], [2.688, 8.373, 5.354], [1.62, 9.861, 13.3], [7.721, 10.191, 6.417], [6.892, 2.541, 13.958], [3.812, 10.216, 6.664], [1.936, 1.716, 6.174], [4.08, 2.805, 10.38], [5.599, 0.809, 12.541], [5.612, 3.394, 6.768], [0.353, 2.418, 8.264], [10.269, 0.332, 6.77], [8.254, 7.881, 8.591], [9.496, 2.842, 10.448], [8.756, 3.938, 8.026], [3.432, 5.638, 8.474], [9.342, 2.672, 8.858], [1.741, 1.826, 10.713], [1.154, 0.908, 13.111], [6.498, 3.886, 10.886], [5.505, 1.668, 13.931], [6.436, 6.955, 11.859], [9.187, 3.486, 14.574], [3.411, 8.14, 9.703], [0.407, 1.832, 6.726], [3.043, 1.366, 8.444], [9.001, 9.326, 8.574], [4.945, 4.82, 6.344], [0.233, 7.231, 5.676], [9.051, 1.709, 12.791], [9.237, 6.753, 6.114], [1.935, 9.29, 11.704], [8.638, 3.799, 6.4], [2.546, 6.866, 9.099], [3.883, 5.871, 6.919], [1.753, 7.31, 6.201], [3.366, 9.004, 11.035], [6.096, 6.99, 15.209], [3.991, 0.092, 10.614], [9.83, 2.774, 5.899], [2.514, 5.866, 6.024], [5.71, 3.415, 8.372], [2.908, 9.638, 14.231], [3.299, 2.84, 15.41], [7.04, 8.724, 6.198], [5.454, 0.629, 15.169], [2.015, 3.746, 14.984], [8.46, 1.379, 8.38], [5.695, 2.976, 9.92], [8.511, 0.912, 15.359], [4.424, 7.41, 6.944], [4.901, 6.929, 12.414], [5.634, 8.903, 5.394], [7.411, 8.141, 11.374], [8.455, 2.064, 14.292], [9.16, 6.843, 7.737], [8.917, 5.226, 5.686], [3.124, 1.536, 10.021], [8.118, 7.385, 10.09], [3.354, 1.25, 6.875], [6.888, 8.104, 7.72], [1.539, 6.328, 10.23], [7.098, 3.296, 6.103], [4.581, 2.198, 6.364], [8.854, 0.055, 7.53], [-0.276, 5.979, 13.929], [5.048, 6.841, 13.995], [1.863, 7.658, 7.821], [6.548, 9.443, 10.81], [8.582, 8.559, 12.339], [5.722, 0.283, 11.049], [8.114, 7.74, 5.451], [8.43, 1.246, 23.472], [5.625, 4.603, 17.511], [7.187, 4.819, 19.864], [5.621, 1.244, 23.522], [8.431, 4.748, 23.469], [7.501, 8.186, 19.825], [0.691, 2.995, 21.71], [3.186, 8.245, 23.473], [4.406, 8.493, 12.114], [-0.089, 5.031, 16.358], [3.848, 10.059, 15.953], [9.725, 9.993, 23.098], [9.636, 4.424, 19.158], [3.158, 2.902, 19.415], [3.181, 1.251, 23.468], [4.372, 4.494, 19.162], [7.059, 1.246, 21.999], [2.004, 1.112, 19.841], [3.222, 6.494, 21.513], [2.422, 9.689, 17.482], [8.437, 8.247, 23.472], [6.234, 5.512, 15.834], [4.3, 3.5, 16.505], [3.178, 4.748, 23.473], [5.62, 4.744, 23.523], [3.216, 3.002, 21.513], [9.115, 6.604, 16.074], [4.475, 6.495, 23.099], [6.096, 8.336, 18.134], [1.81, 4.746, 21.997], [8.215, 2.974, 19.348], [8.502, 6.305, 19.445], [3.564, 6.515, 19.396], [5.941, 2.996, 21.709], [9.728, 6.495, 23.094], [0.406, 8.929, 13.686], [4.936, 10.022, 17.712], [7.246, 1.215, 19.907], [9.337, 1.521, 18.557], [8.467, 2.994, 21.515], [0.874, 4.913, 18.242], [1.012, 8.222, 18.027], [7.058, 4.746, 21.998], [3.535, 10.129, 19.355], [8.47, 9.994, 21.515], [0.372, 4.746, 23.52], [5.179, 6.513, 18.128], [8.602, 10.208, 19.341], [0.371, 1.244, 23.526], [5.628, 8.247, 23.524], [5.945, 9.994, 21.707], [4.471, 2.996, 23.096], [5.46, 8.224, 16.076], [4.643, 8.388, 19.62], [5.946, 6.497, 21.712], [4.478, 9.994, 23.097], [0.694, 9.996, 21.71], [3.221, 9.992, 21.516], [-0.205, 6.746, 18.673], [8.471, 6.497, 21.512], [7.805, 6.741, 17.601], [1.814, 8.246, 21.999], [1.807, 1.246, 21.999], [2.898, 1.351, 15.973], [1.998, 4.868, 19.933], [0.697, 6.497, 21.705], [2.26, 6.468, 17.813], [9.721, 2.994, 23.099], [-0.095, 9.639, 18.795], [7.063, 8.246, 22.0], [0.378, 8.244, 23.522], [2.103, 8.228, 19.808], [1.748, 3.146, 17.954], [8.203, 3.94, 12.098], [2.492, 4.464, 11.232], [4.19, 2.606, 14.002], [-0.29, 8.136, 16.3], [6.146, 1.386, 9.979], [3.923, 5.878, 11.812], [8.912, 9.368, 14.512], [0.86, 1.083, 17.763], [0.104, 7.462, 12.082], [6.564, 1.105, 17.18], [7.057, 3.23, 17.72], [4.438, 1.451, 19.167], [0.594, 3.677, 12.581], [0.298, 4.42, 14.584], [0.253, 2.06, 11.974], [7.669, 7.397, 14.855], [7.601, 9.718, 17.731]]}, "run_times": ["melt and quench of 2 cells with the learned potential PET-MAD, 64 runs (162 atoms): 3,599 to 6,695 s each on 4 vCPUs (AMD EPYC, Intel Xeon).", "r²SCAN relaxation, 128 runs (162 atoms): 122 to 796 s each on 16 vCPUs (AMD EPYC, Intel Xeon).", "HSE06 single point, 4 runs (162 atoms): 448 to 781 s each on 16 vCPUs (AMD EPYC, Intel Xeon)."]}